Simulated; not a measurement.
{"formula": "Mn2TiSe4", "space_group": "Cm", "property": "magnetic ground state among collinear orders", "method": {"name": "r²SCAN", "program": "dft", "known_error": "On metals of V to Ni other than oxides and halides in our tests, it told rightly whether a magnet has a net moment or is an antiferromagnet in 82 of 96, made strong magnets' net moments 14% too large on average, and gave moments to 13 of 22 that have no magnetic order. Its competing phases and elements may have used one too. Put on one zero, their energies agreed within 0.13 meV per atom in nine of ten, but about one magnetic run in fifty ended in another state."}, "notes": ["The moments are spins alone, and a site's is that within a sphere whose radius is about 0.4 of its atom's shortest bond.", "A label such as Mn1 counts that element's sites, in the structure's order.", "The polarisation is averaged over about 0.1 eV.", "Moments that are too large can reverse the polarisation's sign, as they do in iron.", "In our tests r²SCAN made most magnetic metals' net moments too large, a few by over half. A weak moment can be several times too large, and even a large one may not be real."], "caution": "Some of these results are doubtful; see the notes after them.", "structure": {"cell": {"a": 13.765, "b": 3.683, "c": 6.559, "beta": 117.4}, "sites": [["Mn", "2a", 0, 0, 0], ["Mn", "2a", 0.2522, 0, 0.2799], ["Ti", "2a", 0.5146, 0, 0.5604], ["Se", "2a", 0.1387, 0, 0.8118], ["Se", "2a", 0.3826, 0, 0.7194], ["Se", "2a", 0.6239, 0, 0.3075], ["Se", "2a", 0.893, 0, 0.2558]], "relaxed_in": "r²SCAN", "starting_structure": "a calculated one, made by putting other elements into a structure from the Materials Project or the Crystallography Open Database and relaxing it with the learned potential PET-OMat"}, "values": {"magnetic_order": "ferrimagnetic", "kind_of_order_is_decided_in_this_method": true, "net_moment_μB_per_formula_unit": 0.01, "magnetisation_T": 0.001, "site_moments_μB": {"Mn1": 4.2, "Mn2": -4.21}, "spin_polarisation_at_fermi_level_percent": 71, "list_of_orders": [{"order": "the ground state's order (spins opposed in all of the Mn1–Mn2 pairs at 3.19 Å, none of the Mn1–Mn1 pairs at 3.70 Å, all of the Mn1–Mn2 pairs at 4.74 Å, all at 4.86 Å, all at 4.88 Å and none of the Mn1–Mn1 pairs at 6.59 Å)", "energy_meV_per_magnetic_atom": -59}, {"order": "spins opposed in all of the Mn1–Mn2 pairs at 3.19 Å, none of the Mn1–Mn1 pairs at 3.70 Å, all of the Mn1–Mn2 pairs at 4.74 Å, none at 4.86 Å, all at 4.88 Å and all of the Mn1–Mn1 pairs at 6.59 Å", "energy_meV_per_magnetic_atom": -52}, {"order": "spins opposed in all of the Mn1–Mn2 pairs at 3.19 Å, all of the Mn1–Mn1 pairs at 3.70 Å, half of the Mn1–Mn2 pairs at 4.74 Å, half at 4.86 Å, none at 4.88 Å and none of the Mn1–Mn1 pairs at 6.59 Å", "energy_meV_per_magnetic_atom": -44}, {"order": "parallel spins (0.6 μB on Ti)", "energy_meV_per_magnetic_atom": 0}]}, "ground_state": {"method": "r²SCAN", "program": "dft", "energy_above_hull_meV_per_atom": 47}, "notes_on_the_results": {"notes": ["By their coarse meshes of k-points, the list's energies can be several meV off.", "Its opposed Mn moments are equal, as in an antiferromagnet, and it counts as ferrimagnetic only because no symmetry relates their sites. Spins are opposed in all of the Mn1–Mn2 pairs at 3.09 Å and in none of the Mn1–Mn1 pairs at 3.68 Å.", "This is the lowest state found from 24 collinear starts. The list's distances and energies, per Mn, are from rougher runs with fewer k-points, on the structure relaxed from parallel spins. With the two compared states relaxed and with the full k-points, this state lies 69 meV per Mn below parallel spins. The list leaves out further states, from −42 up.", "The ground state's bands, in r²SCAN, touch or overlap only slightly, and that functional can close a real gap."]}}